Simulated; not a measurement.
{"film": "amorphous InGaZnO₄", "defect": "one F in place of an O", "series": "F atoms in place of O in amorphous InGaZnO₄, from site to site", "method": "Plane-wave PAW DFT in our DFT code, at the one k-point (¼, ¼, ¼) and at the film's own fixed lattice. r²SCAN found the structures, with the middle of a smooth cutoff at 330 eV in the searches and then at 540 eV. HSE06, DD-PBE0 and HISS are single points at those structures, at 510 eV. DD-PBE0 has 1/ε∞ = 0.276 of exact exchange, by the film's calculated ε∞, and HISS is a double range-separated hybrid. An even number of electrons was relaxed without spin, and then tested for a lower magnetic state in r²SCAN, but not in the hybrids. \"HSE06, relaxed\" is no single point, but has each structure converged again in HSE06. At each charge DFT relaxed starting structures about the site. Where a first round of those gave a form of the wanted sort, with an even number of electrons, a learned potential proposed more. The lowest form of that sort was taken, which needn't be the lowest in the cell. Where hops were searched, it then settled, step by step, into any lower minimum that it reaches with its charge kept, either over less than 0.2 eV or, if that minimum is no hop away, by a way no higher than its lowest hop. The film wasn't annealed about it. At +1 it's the ion F⁻ at the chosen O's site, or within 2.5 Å of it. At −1, r²SCAN searched for a form that traps two further electrons on metals, of which one lies within 4.2 Å of that site or of the ion. Where there is none, or the level (+1/−1) lies over the conduction edge, it's a shallow donor as far as this search shows, and any such trap is at most metastable. Its starts had the ion at or beside its site, so that form and level are for an ion that has had no time to diffuse away. Parting into a neutral vacancy and a distant ion is often lower, and is estimated apart, where both were calculated. That adds the vacancy's formation energy to that of the added ion that is its cell's lowest in r²SCAN, with no interaction or barrier. Charge 0 wasn't searched, since all three traps of one electron that we tested gave it to the band in a larger cell. A formation energy has the Fermi level at the same method's conduction edge, counts F from ½F₂ and O from ½O₂ at rest, and has Kumagai and Oba's correction for a charge's images. A level (q/q′) is the Fermi level at which those charges' lowest forms tie. Unless they say otherwise, levels are counted from the same method's conduction edge in the perfect cell, with its atoms at rest, so a positive one is in the band. The valence edge is that cell's highest filled level, and a level under it means that the holes would rather be in the band. Two charges' forms may lie at different places, and what is calculated from both then includes the energy of that move. The edges are from a 2×2×2 mesh through Γ. Electrons that spread over more than a quarter of the atoms are the band's, and give no value. Atoms' charges and spins, lengths and harmonic wavenumbers are r²SCAN's, the last with all but the defect's own atoms held. A free energy adds the ideal gases, those atoms' modes and an O₂'s spin states, less the chosen O's three modes for each O of the film that those atoms include or replace, and no other change in the film's vibrations or edges. To see whether the glass itself had relaxed, each of r²SCAN's forms was undone and relaxed, which can miss a gain. A form one hop away wasn't, and may include one. It's the end of a hop that was recorded, and others may end lower. In, Ga and Zn count as bonded to O, F or N within 2.65, 2.35 and 2.5 Å, and to Cl within 0.35 more. Two anions are bonded within 2.1 Å, or 2.3 with Cl. A metal's count of O leaves out an added O₂. Its bond to O is broken or made if it passes that length by 0.15 Å on both sides. Coordinates are in Å from the middle of the defect's anions, or from the O that has most of a lone hole, as are a form's distances to the chosen site and to other forms. The film's change leaves out any atom that is added or taken out, with its bonds.", "film's_making": "The film is modelled by 8 cubic, periodic and stoichiometric cells of 168 atoms, with no surface and no hydrogen of their own. A learned potential cooled each from a melt, at 10 K/ps from 1,900 to 700 K, at no pressure. r²SCAN relaxed the cells to zero pressure, though a cube keeps a shear stress of about 1 GPa, and aged them: it put a vacancy (neutral, and +2) or a proton at each O, or a hydride beside each metal atom, relaxed, undid that and relaxed again, and kept any form that was over 0.04 eV lower with no O–O or metal–metal bond. A wider search can still find lower ones. A sputtered or ALD film isn't made so, and its structure may differ.", "known_errors": "At 30 sites of ten such defects in three compositions, r²SCAN's search was repeated with up to twice the starts and other random shakes. Of their 55 forms, 51 kept their energy within 0.05 eV. The other four differed by 0.3 to 0.5 eV (20 to 35% of r²SCAN's mean gap), two each way, so a search can miss a lower form. The two that fell were among the five traps beside F or Cl, so the level (+1/−1) may well be too high, there by 0.15 eV. In cells four times as large, relaxed again in r²SCAN at the lower cutoff and with no new search, 55 formation energies moved by 0.13 eV, and 39 levels by 0.12 (root mean squares; both about 9% of that gap). Those of charged added O, of two holes and of two trapped electrons moved by up to 0.5. At the same structures, 16 r²SCAN levels differed in VASP by 0.04 eV, and 47 formation energies by 0.08 (root mean squares; 3 and 6% of that gap). From each method's conduction edge, 27 two-electron levels of added O, and of N, F or Cl in an O's place, lay on average 0.60 eV higher in r²SCAN than in the RPA with G₀W₀'s edge, and 0.42 higher in HSE06 (20 and 14% of G₀W₀'s gap). DD-PBE0's and HISS's differed from the RPA's by 2 and 4% of it (root mean squares).", "lab_check": "No energy or level of this defect in an amorphous film was compared with a measurement, so those and their trends with composition are unchecked. In crystals, the enthalpies of making ZnF₂ and GaF₃ from their metals' oxides and F₂, with O₂ given off, were compared with measured ones, at 298 K and with r²SCAN's harmonic modes. HSE06's were 2.5% off (0.05 eV for each F; a root mean square), within our bar of 0.2 eV, r²SCAN's and DD-PBE0's 3%, and HISS's 6%. In crystalline In₂O₃ and ZnO, r²SCAN's search found no form that traps further electrons. That agrees with measured films of In₂O₃ and (Mg,Zn)O, in which F is a shallow donor, though most of their F gives no carrier. HSE06's gap of amorphous InGaZnO₄ is 21% under measured ones, and DD-PBE0's and HISS's are 8 to 9% over.", "cell": {"atoms": "In24 Ga24 Zn24 O96", "side_Å": 12.92, "film's_density_g/cm³": 5.84}, "site": "cell 3, site 110 (In2Zn), an O that was chosen at random, apart from its cell's others", "that_O_in_the_perfect_film": {"its_metals_(and_how_many_O_each_has)": "Zn at 1.96 Å (4 O), In at 2.03 Å (5 O), In at 2.08 Å (5 O)", "Bader_charge_e": -1.25, "electron's_potential_energy_over_the_mean_at_O_eV": 0.21, "atoms_within_3.5_Å_of_it_xyz": "O 0.00 0.00 0.00; Zn 1.16 1.38 -0.76; In -0.83 -1.47 -1.12; In -0.83 -0.33 1.88; O -1.24 -2.43 0.86; O -0.27 2.35 -1.80; O 1.23 2.69 0.63; O -0.13 -0.74 -3.07; O -0.18 1.47 2.94; O 2.35 0.05 2.34; O -1.87 2.63 0.94; Ga -0.21 2.88 1.75; O -2.85 0.11 2.00"}, "cell's_gap_eV": {"r²SCAN": 1.26, "HSE06": 2.38, "DD-PBE0": 3.33, "HISS": 3.27, "HSE06, relaxed": 2.4}, "calculated_static_permittivity_in_the_correction": 13.1, "charges": [{"charge": "+1", "starting_structures": "23, of which 1 went to another place or bonding", "it_is": "a fluoride ion", "its_anions": [{"atom": "F", "its_metals_(and_how_many_O_each_has)": "In at 2.19 Å (4 O), In at 2.19 Å (4 O), Zn at 2.35 Å (3 O)", "Bader_charge_e": -0.78}], "from_the_chosen_site_Å": 0.22, "film's_change": {"furthest_move": "Ga by 1.30 Å", "move_over_0.5_Å": "1 Ga, 1 In, 5 O and 3 Zn", "bonds_broken": "3 In–O, 1 Ga–O and 3 Zn–O", "bonds_made": "2 In–O, 4 Ga–O and 3 Zn–O"}, "atoms_within_3.5_Å_xyz": "F 0.00 0.00 0.00; In -0.76 -0.53 1.98; In -0.70 -1.71 -1.18; Zn 1.43 1.57 -1.01; O -1.09 -2.40 0.82; O 0.34 -0.78 -2.71; O 1.40 2.53 0.59; O -0.13 2.34 -1.95; O -1.67 2.51 0.91; O 0.00 1.29 2.91; Ga -0.04 2.73 1.74; O 2.53 -0.07 2.22; O -2.74 0.03 1.98", "its_own_atoms'_wavenumbers_cm⁻¹": [329, 312, 131], "formation_energy_eV": {"r²SCAN": -1.11, "HSE06": -0.93, "DD-PBE0": -0.53, "HISS": -0.51}, "of_which_the_images'_correction_in_r²SCAN_eV": 0.14, "to_add_for_a_free_energy_eV": {"against": "1 bar of F₂ and 0.2 bar of O₂"}}, {"charge": "−1", "starting_structures": "44, of which 14 shared their charge with a band, or had no bond to hold it", "it_is": "a fluoride ion, with two electrons trapped near it", "its_anions": [{"atom": "F", "its_metals_(and_how_many_O_each_has)": "Ga at 1.90 Å (3 O), In at 2.34 Å (5 O)", "Bader_charge_e": -0.79}], "trapped_electrons": {"of_the_highest_filled_level": "In with 4 O has 24% (and gains 0.67 e), In with 4 O has 15% (and gains 0.43 e)", "closest_of_those_metals": "In–In at 2.79 Å, against 3.21 in the perfect film"}, "from_the_chosen_site_Å": 3.35, "film's_change": {"furthest_move": "O by 1.22 Å", "move_over_0.5_Å": "8 O, 1 Zn and 2 Ga", "bonds_broken": "4 In–O, 2 Ga–O and 1 Zn–O", "bonds_made": "1 In–O, 2 Ga–O and 1 Zn–O"}, "atoms_within_3.5_Å_xyz": "F 0.00 0.00 0.00; Ga 0.76 0.74 1.57; In 0.84 -1.63 -1.46; Ga 0.37 -2.21 1.41; O 2.03 -1.74 0.26; O -0.36 -2.83 -0.19; O 0.85 -0.85 2.63; O -0.69 1.35 2.48; O 2.39 1.36 1.19; O -0.30 2.67 -1.95; O 2.23 -0.25 -2.57; O -1.37 -2.26 2.28", "its_own_atoms'_wavenumbers_cm⁻¹": [399, 257, 153], "trapped_electrons'_Kohn–Sham_level_from_the_conduction_edge_eV": {"r²SCAN": -0.74, "HSE06": -1.4, "DD-PBE0": -2.26, "HISS": -1.97, "HSE06, relaxed": -1.51}, "formation_energy_eV": {"r²SCAN": -0.43, "HSE06": -0.67, "DD-PBE0": -1.07, "HISS": -0.95, "HSE06, relaxed": -0.66}, "of_which_the_images'_correction_in_r²SCAN_eV": 0.07, "to_add_for_a_free_energy_eV": {"against": "1 bar of F₂ and 0.2 bar of O₂"}}], "between_the_charges'_forms_in_r²SCAN_Å": {"+1 and −1": 3.6}, "levels_from_the_conduction_edge_eV": {"(+1/−1)": {"r²SCAN": 0.34, "HSE06": 0.13, "DD-PBE0": -0.27, "HISS": -0.22}}, "stablest_of_these_charges_at_the_conduction_edge,_before_any_hop": {"r²SCAN": "+1", "HSE06": "+1", "DD-PBE0": "−1", "HISS": "−1"}, "those_methods_agree_on_it": false, "formation_energy_of_this_site's_bare_vacancy,_before_any_settling_elsewhere,_by_charge_eV": {"+2": {"r²SCAN": 3.07, "HSE06": 3.19, "DD-PBE0": 4.01, "HISS": 4.13, "HSE06, relaxed": 3.21}, "0": {"r²SCAN": 3.22, "HSE06": 3.01, "DD-PBE0": 3.05, "HISS": 3.36, "HSE06, relaxed": 3.03}}, "energy_of_filling_it_from_½F₂,_with_electrons_at_the_conduction_edge_eV": {"from charge 0 to +1": {"r²SCAN": -4.33, "HSE06": -3.94, "DD-PBE0": -3.58, "HISS": -3.87}, "from charge +2 to +1": {"r²SCAN": -4.18, "HSE06": -4.12, "DD-PBE0": -4.55, "HISS": -4.64}}, "if_it_parts_into_that_vacancy_and_a_distant_ion": {"added_ions_compared_in_this_cell": 4, "formation_energy_of_the_lowest_at_−1_eV": {"r²SCAN": -3.51, "HSE06": -3.45, "DD-PBE0": -3.91, "HISS": -4.06, "HSE06, relaxed": -3.49}, "its_sum_with_the_neutral_vacancy's_eV": {"r²SCAN": -0.3, "HSE06": -0.44, "DD-PBE0": -0.86, "HISS": -0.71, "HSE06, relaxed": -0.46}, "that_sum_over_the_searched_form_at_−1_eV": {"r²SCAN": 0.13, "HSE06": 0.23, "DD-PBE0": 0.22, "HISS": 0.25, "HSE06, relaxed": 0.21}, "level_(+1/−1)_with_that_sum,_from_the_conduction_edge_eV": {"r²SCAN": 0.41, "HSE06": 0.24, "DD-PBE0": -0.16, "HISS": -0.1}}, "notes": ["At charge +1, this is the form into which it settled while its hops were searched, 0.15 eV under the first search's lowest in r²SCAN. ", "At charge −1 the ion lies 3.4 Å from its site, so that form may be better seen as an added ion near a neutral vacancy.", "At charge +1, relaxing in HSE06 led to another structure, with a move of 0.8 Å, so that has no value.", "At charge −1, the film doesn't go back once the defect is undone, but in r²SCAN stays 0.06 eV over where it began.", "In r²SCAN and HSE06 it's a shallow donor here, unless the ion can leave its site behind, and this form at −1 is at most metastable."], "note_on_the_runs": "A run of rough relaxations has up to four, with the time of all and the steps of the longest.", "run_times": ["rough r²SCAN relaxations of a search, in our DFT code, 36 runs (168 atoms): 67 to 2,377 s each on 4 vCPUs (AMD EPYC, Intel Xeon).", "relaxations with a learned potential, and not DFT (168 atoms): 7 s on one shared H100.", "r²SCAN relaxation and single point, in our DFT code, 6 runs (168 atoms): 156 to 650 s each on 8 vCPUs (AMD EPYC, Intel Xeon).", "single points in HSE06, DD-PBE0, HISS, with the search for lower states, in our DFT code, 3 runs (168 atoms): 42 to 44 s each on one H100.", "HSE06 relaxation and single point, in our DFT code, 3 runs (168 atoms): 24 to 31 s each on one H100.", "r²SCAN force constants by finite differences, in our DFT code, 4 runs (168 atoms): 182 to 697 s each on 8 vCPUs (AMD EPYC, Intel Xeon).", "the molecule F₂ in each method, with its modes, in our DFT code (2 atoms): 120 s on 8 vCPUs (AMD EPYC).", "the molecule O₂ in each method, in our DFT code (2 atoms): 231 s on 8 vCPUs (AMD EPYC).", "single points in HSE06, DD-PBE0, HISS, with the search for lower states, in our DFT code (168 atoms): 38 s on one H200.", "HSE06 relaxation and single point, in our DFT code (168 atoms): 26 s on one H200.", "single points in r²SCAN, HSE06, DD-PBE0, HISS, with the search for lower states, in our DFT code (168 atoms): 125 s on one H200.", "single points in HSE06, with the search for lower states, in our DFT code (168 atoms): 37 s on one H200."]}